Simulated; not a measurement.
{"formula": "Li4MnSnW2O12", "space_group": "P1", "property": "effective masses", "method": {"name": "r²SCAN+U without spin–orbit coupling or phonons, as the bare bands' conductivity masses, averaged over each edge's carriers at 300 K", "program": "The DFT code and BoltzTraP2 26.3.1"}, "notes": ["A carrier's mass is the harmonic mean over directions.", "The distance to the next band is the least at one k-point, among the states within 0.1 eV of the edge.", "A density-of-states mass is that of one band with both spins which would hold as many carriers.", "The moments are held in their order, which a real crystal may have lost at 300 K. Another order, even of nearly the same energy, can halve or double a heavy mass.", "Values are capped at 50 mₑ. A heavier mass is only rough, and the interpolation's noise can make it far too light.", "The calculated cell is nearly 2 copies of a smaller one. That folds the bands, so the next band can be the same one, brought from another wavevector.", "These masses can depend strongly on the U, and with the same U two codes differed by a quarter in one of our tests. Real carriers in such a crystal may hop as small polarons, which are left out.", "The remaining notes are on the crystal's structure and ground state.", "In our tests on oxides, the gap in r²SCAN with a U missed measured ones by 0.5 eV on average, and was about as often too wide as too narrow.", "r²SCAN+U can choose the wrong magnetic order, or give one to a crystal that really has none."], "caution": "Some of these results are doubtful; see the notes after them.", "values": {"electron_mass_mₑ": 0.93, "electron_masses_by_direction_mₑ": {"at 16° from [1−10]": 0.55, "at 20° from [110]": 0.71, "normal to the ab plane": "over 50"}, "electron_density_of_states_mass_mₑ": 1.3, "effective_density_of_conduction_states_at_300_K_per_cm3": 3.8e+19, "distance_to_the_next_conduction_band_of_its_spin_eV": 0.34, "distance_to_the_conduction_bottom_of_the_other_spin_eV": 0.87, "hole_mass_mₑ": 6.0, "hole_masses_by_direction_mₑ": {"at 12° from [1−10]": 3.1, "at 15° from [110]": 8.4, "normal to the ab plane": 17}, "hole_density_of_states_mass_mₑ": 5.2, "effective_density_of_valence_states_at_300_K_per_cm3": 3e+20, "distance_to_the_next_valence_band_of_its_spin_eV": 0.05, "distance_to_the_valence_top_of_the_other_spin_eV": 0.2}, "structure": {"cell": {"a": 5.047, "b": 5.349, "c": 7.396, "alpha": 94.67, "beta": 90.07, "gamma": 90.02}, "sites": [["Li", "1a", 0, 0, 0], ["Li", "1a", 0.0018, 0.0133, 0.4663], ["Li", "1a", 0.4921, 0.5086, 0.4733], ["Li", "1a", 0.4925, 0.5325, 0.9883], ["Mn", "1a", 0.4923, 0.9485, 0.2596], ["Sn", "1a", 0.9969, 0.4416, 0.7677], ["W", "1a", 0.5035, 0.9429, 0.76], ["W", "1a", 0.9908, 0.4461, 0.2667], ["O", "1a", 0.1235, 0.4112, 0.0303], ["O", "1a", 0.1791, 0.0973, 0.7145], ["O", "1a", 0.1968, 0.7279, 0.3346], ["O", "1a", 0.2926, 0.2267, 0.3366], ["O", "1a", 0.337, 0.6169, 0.7157], ["O", "1a", 0.3725, 0.9148, 0.0264], ["O", "1a", 0.619, 0.9308, 0.5245], ["O", "1a", 0.6708, 0.2409, 0.8448], ["O", "1a", 0.6891, 0.6248, 0.2164], ["O", "1a", 0.7995, 0.1206, 0.2157], ["O", "1a", 0.8011, 0.7578, 0.8468], ["O", "1a", 0.8678, 0.4203, 0.5107]], "relaxed_in": "r²SCAN+U (U = 1.7 eV on Mn and 3 eV on W)", "starting_structure": "a calculated one from the Materials Project"}, "ground_state": {"method": "r²SCAN+U", "program": "dft", "energy_above_hull_meV_per_atom": 59, "magnetic_order": "ferromagnetic", "kind_of_order_is_decided_in_this_method": false}, "notes_on_the_results": {"notes": ["Electrons: 0.55 mₑ at 16° from [1−10], 0.71 at 20° from [110] and 390 normal to the ab plane, with a harmonic mean of 0.93. Their density-of-states mass, that of one band with both spins which would hold as many carriers as all their valleys do, is 1.32 mₑ. At the edge's own wavevector, the next band of its spin lies 0.82 eV higher. Among the states within 0.1 eV of the edge, that vertical distance falls to about 0.34 eV. The other spin's edge lies about 0.87 eV higher.", "The remaining notes are on the crystal's structure and ground state.", "The magnetic order is undecided, since the lowest states are too close to rank with confidence.", "The gap depends on the order: in r²SCAN+U and on the same k-points, another state, with opposed spins and no net moment, has a gap that is 0.17 eV wider."], "on_the_method": {"known_error": "We have no test on magnets or on bands as narrow as its holes', whose masses depend strongly on the functional and the U, and whose real carriers often hop as small polarons."}}, "run_times": {"this_property": ["r²SCAN+U single point with band energies, 6 runs (20 atoms, 192 k-points, spin-polarised): from 48 s to 2.3 min (both of those: bands at 320 k-points) on 16 vCPUs, summing to 8.1 min.", "BoltzTraP2, band interpolation and Boltzmann transport (20 atoms, 9 bands, 655 irreducible k-points): 11 s on 4 vCPUs (Intel Xeon).", "Together these used 2.2 vCPU-hours."]}}